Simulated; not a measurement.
{"formula": "Cu2ZnInSe4", "space_group": "I-42m", "property": "electric field gradients and quadrupole couplings", "method": {"name": "r²SCAN", "program": "dft", "known_error": "In our tests on 74 crystals, 83 quadrupole couplings of various elements lay typically 10% from the measured ones, and within 25% four times in five, though small ones can be far off."}, "notes": ["The gradients are for atoms at rest. Vzz is the tensor's principal value of largest size. A coupling is the size of eQVzz/h, for the isotope's tabulated quadrupole moment Q (Stone, IAEA, INDC(NDS)-0833, 2021).", "Spin–orbit coupling is left out, which can move the gradients at and beside In. In our tests it moved some heavy elements' by next to nothing, and Bi's in Bi₂Se₃ by over half."], "caution": "Some of these results are doubtful; see the notes after them.", "values": {"sites": {"Cu": {"Vzz_1e21_V_per_m2": 0.45, "asymmetry": 0.0, "Vzz_axis": "along c", "isotope": "63Cu", "quadrupole_coupling_size_MHz": 2.38, "highest_NQR_line_MHz": 1.19}, "Zn": {"Vzz_1e21_V_per_m2": -0.7, "asymmetry": 0.0, "isotope": "67Zn", "quadrupole_coupling_size_MHz": 2.05, "highest_NQR_line_MHz": 0.616}, "In": {"Vzz_1e21_V_per_m2": 0.07, "asymmetry": 0.0, "isotope": "115In", "quadrupole_coupling_size_MHz": 1.37, "highest_NQR_line_MHz": 0.228}, "Se": {"Vzz_1e21_V_per_m2": 10.5, "asymmetry": 0.42}}}, "structure": {"cell": {"a": 5.668, "c": 11.435}, "sites": [["Cu", "4d", 0, 0.5, 0.25], ["Zn", "2a", 0, 0, 0], ["In", "2b", 0, 0, 0.5], ["Se", "8i", 0.2382, 0.2382, 0.1343]], "relaxed_in": "r²SCAN", "starting_structure": "a calculated one from the Alexandria database"}, "ground_state": {"method": "r²SCAN", "program": "dft", "energy_above_hull_meV_per_atom": 17, "magnetic_order": "none"}, "notes_on_the_results": {"notes": ["By Löwdin's projections, Cu's d orbitals hold 9.72 electrons, and dxy + dx²−y² − (dxz + dyz)/2 − dz² is +0.01, with z along the axis of Vzz. These counts move charge from anions to cations, so they compare only between sites with like neighbours, and to about 0.03 electron. A positive imbalance makes Vzz more positive, but uneven p orbitals, which aren't counted, often outweigh it.", "At Zn, In and Se, a coarser mesh of k-points may change the gradient by up to a quarter, or by 0.04 × 10²¹ V/m² where it is small."]}, "run_times": {"this_property": ["r²SCAN single point with electric field gradients (8 atoms, 2,000 k-points): 20 s on 16 vCPUs (AMD EPYC).", "r²SCAN single point with electric field gradients (8 atoms, 1,024 k-points): 48 s on 4 vCPUs (AMD EPYC).", "r²SCAN single point (8 atoms, 432 k-points): 32 s on 4 vCPUs (AMD EPYC).", "Together these used 11 vCPU-minutes."]}}